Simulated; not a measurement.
{"formula": "YSiO2N", "space_group": "C2/c", "property": "effective masses", "method": {"name": "r²SCAN without spin–orbit coupling or phonons, as the bare bands' conductivity masses, averaged over each edge's carriers at 300 K", "program": "The DFT code and BoltzTraP2 26.3.1", "known_error": "We have no test on bands as narrow as its holes', whose masses depend strongly on the functional, and whose real carriers often hop as small polarons, while in our tests the electrons' masses of 12 semiconductors were 8% off HSE06's."}, "notes": ["A carrier's mass is the harmonic mean over directions.", "The distance to the next band is the least at one k-point, among the states within 0.1 eV of the edge.", "Coordinates of k are in the reciprocal axes of the conventional cell.", "The remaining notes are on the crystal's structure and ground state.", "The gap in r²SCAN is typically 20 to 30% too narrow, by our tests."], "values": {"electron_mass_mₑ": 0.56, "electron_masses_by_direction_mₑ": {"at 12° from a": 0.51, "along b": 0.53, "at 12° from the normal to the ab plane": 0.65}, "electron_density_of_states_mass_mₑ": 0.54, "effective_density_of_conduction_states_at_300_K_per_cm3": 1e+19, "conduction_bottom_at": "Γ", "distance_to_the_next_conduction_band_eV": 0.19, "hole_mass_mₑ": 7.2, "hole_masses_by_direction_mₑ": {"at 8° from c": 3.5, "at 8° from the normal to the bc plane": 9.4, "along b": 34}, "hole_density_of_states_mass_mₑ": 6.7, "effective_density_of_valence_states_at_300_K_per_cm3": 4.4e+20, "valence_top_at": "zone-boundary point k = (0, 1, 0)", "distance_to_the_next_valence_band_eV": 0.0}, "structure": {"cell": {"a": 7.03, "b": 12.197, "c": 18.19, "beta": 90.86}, "sites": [["Y", "4a", 0, 0, 0], ["Y", "4e", 0, 0.0084, 0.25], ["Y", "4e", 0, 0.3186, 0.25], ["Y", "4e", 0, 0.6551, 0.25], ["Y", "8f", 0.0196, 0.3344, 0.5006], ["Si", "8f", 0.0798, 0.1722, 0.6288], ["Si", "8f", 0.205, 0.2106, 0.1211], ["Si", "8f", 0.2161, 0.4562, 0.125], ["O", "8f", 0.1383, 0.1535, 0.1982], ["O", "8f", 0.1435, 0.1555, 0.042], ["O", "8f", 0.1641, 0.4841, 0.7028], ["O", "8f", 0.1663, 0.483, 0.5465], ["O", "8f", 0.1942, 0.1769, 0.708], ["O", "8f", 0.1966, 0.175, 0.5516], ["N", "8f", 0.0421, 0.0524, 0.8732], ["N", "8f", 0.0538, 0.2888, 0.8746], ["N", "8f", 0.0966, 0.3355, 0.123]], "relaxed_in": "r²SCAN", "starting_structure": "a measured one from the Crystallography Open Database"}, "ground_state": {"method": "r²SCAN", "program": "dft", "energy_above_hull_meV_per_atom": 0, "magnetic_order": "none"}, "notes_on_the_results": {"notes": ["The interpolation failed our checks on a uniform k-mesh of 72 points, so these masses are from one of 225, with any finer points near the band edges."]}, "run_times": {"this_property": ["r²SCAN single point with band energies, 14 runs (60 atoms, 12 k-points): from 22 s (bands at 25 k-points) to 3.4 min (bands at 320 k-points) on 16 vCPUs (AMD EPYC), summing to 29 min.", "BoltzTraP2, band interpolation and Boltzmann transport (60 atoms, 13 bands, 502 irreducible k-points): 15 s on 4 vCPUs (AMD EPYC).", "BoltzTraP2, band interpolation and Boltzmann transport (60 atoms, 13 bands, 1,907 irreducible k-points): 87 s on 32 vCPUs (AMD EPYC).", "Together these used 8.6 vCPU-hours."]}}